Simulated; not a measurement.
{"material": "amorphous SiO₂/largely crystalline HfO₂ with an oxide layer of 50% Al and 50% Ho, at 10.9×10¹⁴ cations/cm²", "family": "thinner and thicker dipole layers between amorphous silica and largely crystalline hafnia", "design": {"dopant": "Al", "codopant": "Ho", "share": 50, "cations": 12}, "added_cations_1e14_per_cm2": {"Al": 5.44, "Ho": 5.44}, "method": "Learned potentials made this structure. NEP89 quenched the two films, and PET-MAD relaxed them, and then, with every mass set to 25 u, melted the middle of the stack at 5000 K, held it at 3200 K for 4.5 ps, cooled it to 1400 K in 9 ps and then to 100 K, and relaxed it. r²SCAN in our DFT code at 500 eV (PAW, Γ point, dipole correction) then relaxed it for up to 12 steps, towards 0.12 eV/Å. Atoms tagged 0 stayed where the potentials put them, and those tagged 2 moved as one body. The undoped stacks' and crystalline oxides' values were calculated beforehand in our DFT code, with the same PAW files. A threshold shift is the vacuum step of a blank, which is the same stack with a layer of HfO₂, less this stack's. The learned potential is poor for open 4f shells, so it melted Y in place of Ho, and only the DFT relaxation tells the two apart. There Ho is trivalent, with its 4f electrons held in the core, so their levels are left out of the gap. The blank's layer has as many cations as this one. What HSE06 adds to the blank is taken from a blank with eight. No cell was tested for whether bonds still join the silica to the hafnia.", "check_against_measurements": "At this dose the method failed its check. With La, Al and Y, mean shifts from the blank were 0.37 V off, where predicting no shift gives 0.29, though the three came out in the measured order. From the stack with no layer, which wasn't the check's zero, they were 0.20 V off. The measured values were interpolated or scaled from other doses, and the other elements and quantities are unchecked at this one. Measured with Al alone, in other stacks: +40 mV for each 10¹⁴/cm² (Suarez-Segovia et al., IEEE Electron Device Letters), and +0.12 V for 0.56 nm of its oxide (Zheng et al., IEEE Transactions on Electron Devices, 2022). No measured shift was compared for Ho.", "limits": "There is no silicon channel, gate metal or fixed charge, and the layer was put at the interface by hand. The potentials have no explicit long-range electrostatics. PET-MAD's energies favour large dipoles more than r²SCAN's do, so it probably exaggerates differences between layers. The slab's free faces can set its gap. The melt's height is fixed by an assumed volume for each oxide, which the added thickness mostly repeats.", "note": "This is one small glass. Its step scatters from glass to glass by 0.6 to 1.2 V, depending on the layer, so only the mean of many is a prediction. A state's shares are as our DFT code divides it among the atoms, and another division would give other shares.", "caution": "Some of these results are doubtful; see the notes after them.", "zero_of_the_shifts": "The blank only adds HfO₂ to HfO₂, which should shift nothing, yet its vacuum step lies 0.41 ± 0.05 V from that of the stack with no layer, for an unknown cause. So the zero of these shifts is unsure by about that much, and those from the blank were mostly more negative than the measured ones. This layer's mean shift is negative from the blank and positive from the stack with no layer, so the calculation doesn't show which way it moves a threshold.", "threshold_shift_of_all_cells_V": {"mean": -0.282, "standard_error": 0.087, "cells": 128, "mean_from_the_stack_with_no_layer": 0.128}, "r2SCAN": {"vacuum_step_hafnia_less_silica_eV": -0.947, "slab_gap_eV": 4.347, "highest_filled_state_shares": {"O": 0.95, "Si": 0.0, "Hf": 0.05, "Ho": 0.0, "Al": 0.0}, "lowest_empty_state_shares": {"O": 0.55, "Si": 0.01, "Hf": 0.32, "Ho": 0.08, "Al": 0.04}, "threshold_shift_V": -0.976, "largest_force_left_eV_per_angstrom": 0.063, "dopants": {"Al": {"effective_coordination_number": 4.07, "oxygen_bond_angstrom": 1.773, "share_of_its_oxygens_on_Si": 0.28, "share_of_its_oxygens_on_Hf": 0.39}, "Ho": {"effective_coordination_number": 5.62, "oxygen_bond_angstrom": 2.283, "share_of_its_oxygens_on_Si": 0.19, "share_of_its_oxygens_on_Hf": 0.63}}, "Si_O_Si_bridges": 43, "oxygens_on_one_Si": 10, "O_O_bonds": 0}, "structure_from_the_learned_potentials": {"cell_angstrom": [10.5, 10.5, 30.0], "elements": "O O O O O O Si O Si Si Si O O O O O Si Si Si O O O O O O Si Si Si O O O Si O O O O Si O O O O Si O O O O Si Si O O Si Si O O Si O O O O O Si Si Si Si O O O Si O O O Si O O Hf O O Hf Hf Hf O O O Hf O O O O Hf O O O Hf O O Hf O O O O Hf O Hf O O Hf O O O O O O Hf Hf Hf O Hf Hf O O O Hf Hf O Hf O O O Hf O Hf O O O O O O O O Hf Hf O O Hf O Ho O Ho Ho Al Al Ho O Ho O O O Al O Al Al O O O O Al O O O O O O Ho O", "tags": "010001100100101110101101100111011110100001101111011100001100000110101010222211121121122122122121222111221222211122111111122211121211212121222211111111111111111111111111111111", "positions_angstrom": [[2.609, 7.785, 8.238], [7.025, 4.666, 11.964], [5.663, 5.964, 8.455], [4.306, 8.141, 6.29], [8.296, 1.01, 6.127], [10.139, 4.484, 14.504], [9.171, 2.524, 10.834], [8.242, 5.737, 7.45], [5.286, 4.387, 8.389], [1.396, 7.596, 12.102], [10.488, 8.053, 6.404], [6.395, 3.799, 7.38], [3.259, 2.352, 11.865], [2.153, 3.563, 5.67], [5.394, 3.779, 9.881], [1.201, 9.781, 9.469], [2.799, 3.894, 11.618], [8.825, 5.439, 5.964], [1.265, 8.206, 9.07], [3.838, 4.085, 7.727], [4.875, 0.899, 10.307], [3.922, 5.024, 11.871], [0.274, 1.742, 5.96], [7.662, 2.63, 10.29], [7.86, 8.186, 12.116], [6.728, 1.001, 6.457], [0.624, 3.317, 6.204], [7.866, 9.243, 13.341], [7.59, 7.05, 9.769], [9.869, 1.04, 10.659], [6.477, 1.127, 8.085], [5.818, 0.105, 9.262], [1.674, 3.939, 12.868], [6.671, 9.515, 10.166], [5.806, 2.438, 12.169], [6.797, 8.0, 7.474], [0.992, 3.379, 9.287], [1.538, 8.068, 5.886], [9.853, 0.628, 8.154], [2.889, 5.972, 6.215], [6.051, 10.086, 6.033], [4.361, 6.529, 12.363], [1.445, 1.821, 9.295], [4.785, 4.361, 5.31], [4.423, 0.246, 12.925], [2.124, 4.162, 10.166], [4.612, 1.395, 11.827], [0.35, 0.635, 9.415], [9.567, 6.902, 5.666], [1.118, 7.498, 10.506], [6.851, 8.019, 10.854], [0.872, 5.134, 13.695], [9.976, 4.324, 5.634], [4.895, 9.647, 8.355], [7.15, 6.618, 8.267], [6.222, 2.207, 5.473], [3.934, 6.687, 17.606], [2.992, 7.398, 12.314], [7.487, 4.775, 5.201], [0.604, 3.731, 7.759], [3.409, 4.463, 6.193], [5.507, 8.925, 7.036], [6.265, 3.812, 5.759], [6.482, 3.472, 11.072], [5.465, 7.319, 11.441], [0.049, 7.833, 8.056], [10.11, 3.604, 10.096], [2.859, 7.511, 6.655], [8.992, 9.16, 14.501], [9.984, 9.557, 6.055], [9.135, 2.841, 12.422], [9.77, 0.587, 6.548], [8.884, 3.671, 22.785], [1.891, 8.922, 22.792], [7.134, 10.336, 23.27], [3.634, 1.276, 24.799], [0.329, 4.83, 21.13], [2.794, 6.909, 15.968], [2.071, 3.29, 20.706], [5.386, 2.423, 24.373], [5.078, 9.283, 18.531], [5.184, 0.48, 15.753], [3.64, 8.967, 24.75], [10.427, 1.003, 18.253], [2.372, 0.291, 15.198], [1.888, 6.2, 22.982], [7.137, 6.526, 24.794], [3.846, 2.515, 20.758], [7.136, 5.086, 23.269], [1.887, 3.672, 22.788], [1.646, 7.621, 19.886], [5.389, 3.669, 22.786], [3.636, 10.335, 23.274], [1.472, 6.237, 17.577], [8.886, 8.92, 22.788], [7.365, 3.557, 18.155], [0.138, 6.526, 24.797], [5.385, 0.948, 22.985], [7.137, 1.277, 24.795], [9.098, 4.568, 18.817], [0.542, 9.742, 14.77], [1.879, 5.533, 14.898], [8.885, 2.423, 24.37], [3.638, 3.718, 24.744], [4.425, 7.323, 20.086], [1.888, 7.671, 24.374], [1.887, 0.95, 22.984], [0.136, 1.278, 24.797], [3.638, 6.524, 24.795], [3.634, 10.094, 21.099], [7.15, 5.017, 21.192], [7.056, 10.17, 21.135], [0.136, 10.337, 23.273], [3.637, 5.086, 23.268], [8.684, 9.054, 20.593], [0.964, 1.983, 19.686], [5.385, 3.83, 20.653], [2.86, 6.166, 19.332], [3.476, 5.035, 21.008], [0.953, 2.639, 16.861], [1.598, 8.445, 16.149], [5.387, 7.672, 24.37], [1.886, 2.423, 24.372], [0.136, 8.968, 24.748], [5.369, 9.178, 20.534], [1.587, 9.979, 18.617], [8.107, 2.133, 14.765], [8.886, 0.947, 22.982], [1.825, 9.438, 20.587], [5.385, 8.92, 22.786], [5.78, 7.073, 18.519], [9.257, 9.898, 18.902], [5.387, 6.198, 22.98], [10.164, 10.395, 16.549], [7.134, 8.969, 24.745], [5.916, 5.05, 18.811], [7.136, 3.72, 24.746], [6.994, 7.929, 19.885], [0.134, 3.719, 24.744], [0.136, 5.087, 23.27], [8.887, 7.672, 24.373], [8.887, 6.199, 22.983], [0.039, 10.01, 21.179], [9.049, 5.446, 20.56], [0.115, 1.042, 13.947], [10.332, 4.779, 16.898], [7.401, 6.419, 14.451], [7.923, 4.28, 13.905], [0.154, 8.157, 17.97], [2.568, 2.908, 17.561], [5.909, 7.402, 14.846], [7.699, 0.785, 16.278], [8.735, 1.995, 17.798], [3.406, 9.943, 17.183], [9.502, 7.289, 19.999], [0.978, 8.847, 13.004], [9.483, 6.882, 16.723], [7.961, 6.412, 16.099], [7.911, 0.237, 12.777], [8.986, 1.418, 13.432], [4.774, 9.923, 14.405], [0.544, 6.31, 12.679], [3.636, 1.519, 17.811], [6.507, 7.306, 16.616], [6.31, 2.516, 16.83], [4.717, 2.026, 16.475], [6.597, 2.65, 19.732], [6.371, 9.024, 14.137], [3.464, 3.169, 15.959], [4.22, 8.459, 15.382], [4.753, 6.419, 13.938], [8.044, 4.67, 16.391], [1.787, 2.26, 14.674], [2.485, 4.138, 18.808]]}, "structure_after_r2SCAN": {"cell_angstrom": [10.5, 10.5, 30.0], "elements": "O O O O O O Si O Si Si Si O O O O O Si Si Si O O O O O O Si Si Si O O O Si O O O O Si O O O O Si O O O O Si Si O O Si Si O O Si O O O O O Si Si Si Si O O O Si O O O Si O O Hf O O Hf Hf Hf O O O Hf O O O O Hf O O O Hf O O Hf O O O O Hf O Hf O O Hf O O O O O O Hf Hf Hf O Hf Hf O O O Hf Hf O Hf O O O Hf O Hf O O O O O O O O Hf Hf O O Hf O Ho O Ho Ho Al Al Ho O Ho O O O Al O Al Al O O O O Al O O O O O O Ho O", "tags": "010001100100101110101101100111011110100001101111011100001100000110101010222211121121122122122121222111221222211122111111122211121211212121222211111111111111111111111111111111", "positions_angstrom": [[2.609, 7.785, 8.238], [7.056, 4.732, 11.972], [5.663, 5.964, 8.455], [4.306, 8.141, 6.29], [8.296, 1.01, 6.127], [10.293, 4.6, 14.388], [9.272, 2.668, 10.775], [8.242, 5.737, 7.45], [5.286, 4.387, 8.389], [1.53, 7.731, 12.043], [10.488, 8.053, 6.404], [6.395, 3.799, 7.38], [3.397, 2.475, 11.904], [2.153, 3.563, 5.67], [5.427, 3.795, 9.881], [1.191, 9.796, 9.459], [2.948, 4.005, 11.538], [8.825, 5.439, 5.964], [1.272, 8.227, 9.054], [3.838, 4.085, 7.727], [4.861, 0.96, 10.224], [4.068, 5.13, 11.806], [0.274, 1.742, 5.96], [7.787, 2.83, 10.184], [8.112, 8.314, 11.962], [6.728, 1.001, 6.457], [0.624, 3.317, 6.204], [8.122, 9.379, 13.186], [7.629, 7.067, 9.743], [9.929, 1.166, 10.619], [6.477, 1.127, 8.085], [5.819, 0.119, 9.241], [1.789, 4.125, 12.724], [6.707, 9.568, 10.142], [5.964, 2.43, 12.074], [6.797, 8.0, 7.474], [1.114, 3.407, 9.256], [1.538, 8.068, 5.886], [9.853, 0.628, 8.154], [2.889, 5.972, 6.215], [6.051, 10.086, 6.033], [4.49, 6.61, 12.358], [1.51, 1.833, 9.242], [4.785, 4.361, 5.31], [4.546, 0.285, 12.796], [2.311, 4.176, 10.06], [4.711, 1.467, 11.75], [0.381, 0.675, 9.392], [9.567, 6.902, 5.666], [1.226, 7.488, 10.472], [6.979, 8.091, 10.828], [1.019, 5.281, 13.618], [9.976, 4.324, 5.634], [4.895, 9.647, 8.355], [7.15, 6.618, 8.267], [6.222, 2.207, 5.473], [4.234, 6.924, 17.366], [3.113, 7.468, 12.315], [7.487, 4.775, 5.201], [0.604, 3.731, 7.759], [3.409, 4.463, 6.193], [5.507, 8.925, 7.036], [6.265, 3.812, 5.759], [6.577, 3.549, 11.037], [5.623, 7.419, 11.506], [0.049, 7.833, 8.056], [10.29, 3.72, 10.117], [2.859, 7.511, 6.655], [9.248, 9.308, 14.34], [9.984, 9.557, 6.055], [9.219, 2.986, 12.35], [9.77, 0.587, 6.548], [9.25, 3.992, 22.471], [2.257, 9.243, 22.478], [7.5, 10.657, 22.956], [4.0, 1.597, 24.485], [0.728, 5.126, 20.806], [3.085, 7.068, 15.733], [2.425, 3.556, 20.418], [5.752, 2.744, 24.059], [5.415, 9.525, 18.234], [5.495, 0.64, 15.55], [4.005, 9.288, 24.436], [10.79, 1.243, 17.983], [2.607, 0.492, 15.052], [2.253, 6.521, 22.668], [7.503, 6.848, 24.48], [4.193, 2.794, 20.492], [7.502, 5.407, 22.955], [2.252, 3.993, 22.474], [1.973, 7.937, 19.619], [5.755, 3.99, 22.472], [4.001, 10.656, 22.96], [1.76, 6.474, 17.396], [9.252, 9.241, 22.474], [7.705, 3.76, 17.925], [0.503, 6.848, 24.483], [5.75, 1.27, 22.671], [7.502, 1.598, 24.481], [9.448, 4.787, 18.555], [0.816, 9.945, 14.583], [2.035, 5.608, 14.841], [9.251, 2.745, 24.056], [4.003, 4.039, 24.43], [4.745, 7.597, 19.82], [2.254, 7.992, 24.06], [2.252, 1.271, 22.67], [0.501, 1.599, 24.483], [4.004, 6.846, 24.481], [3.99, 10.392, 20.79], [7.508, 5.324, 20.886], [7.416, 10.45, 20.817], [0.502, 10.658, 22.959], [4.002, 5.407, 22.955], [9.022, 9.308, 20.298], [1.364, 2.198, 19.412], [5.732, 4.1, 20.364], [3.154, 6.438, 19.092], [3.821, 5.315, 20.719], [1.272, 2.827, 16.629], [1.87, 8.601, 15.879], [5.753, 7.993, 24.056], [2.252, 2.744, 24.058], [0.501, 9.289, 24.434], [5.716, 9.466, 20.231], [1.884, 10.209, 18.287], [8.39, 2.212, 14.683], [9.252, 1.268, 22.668], [2.17, 9.757, 20.283], [5.75, 9.242, 22.472], [6.1, 7.292, 18.287], [9.582, 10.112, 18.602], [5.753, 6.519, 22.666], [10.393, 10.645, 16.288], [7.499, 9.29, 24.431], [6.23, 5.265, 18.538], [7.502, 4.041, 24.433], [7.324, 8.184, 19.611], [0.499, 4.04, 24.43], [0.502, 5.408, 22.956], [9.253, 7.993, 24.06], [9.253, 6.52, 22.669], [0.383, 10.304, 20.862], [9.412, 5.69, 20.273], [0.406, 1.236, 13.717], [10.663, 5.012, 16.673], [7.592, 6.525, 14.246], [8.101, 4.343, 13.854], [0.465, 8.356, 17.74], [2.897, 3.1, 17.319], [6.144, 7.526, 14.685], [8.02, 0.903, 16.217], [9.062, 2.2, 17.628], [3.7, 10.131, 16.933], [9.83, 7.531, 19.684], [1.166, 9.085, 12.778], [9.8, 7.072, 16.464], [8.27, 6.613, 15.85], [8.141, 0.374, 12.632], [9.23, 1.53, 13.321], [5.098, 10.054, 14.242], [0.648, 6.535, 12.728], [3.945, 1.699, 17.578], [6.835, 7.524, 16.401], [6.623, 2.67, 16.663], [5.041, 2.192, 16.252], [6.959, 2.888, 19.532], [6.622, 9.121, 13.933], [3.788, 3.321, 15.705], [4.492, 8.644, 15.203], [4.847, 6.505, 13.958], [8.317, 4.875, 16.19], [2.065, 2.44, 14.481], [2.833, 4.378, 18.518]]}, "notes_on_the_results": {"known_limit": "Where our DFT code holds a lanthanide's 4f shell in the core, it uses pslibrary's PAW files with an added f projector. That projector was set by agreement with VASP, so a repeat in VASP isn't wholly independent. "}, "run_times": ["melt and quench of 2 cells with the learned potential PET-MAD, 64 runs (174 atoms): 2,247 to 5,195 s each on 4 vCPUs (AMD EPYC, Intel Xeon).", "r²SCAN relaxation in our DFT code, 128 runs (174 atoms): 154 to 872 s each on 16 vCPUs (AMD EPYC, Intel Xeon).", "HSE06 single point in our DFT code, 4 runs (174 atoms): 819 to 1,365 s each on 16 vCPUs (AMD EPYC, Intel Xeon)."]}